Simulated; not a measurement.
{"formula": "La2Mo3O12", "space_group": "C2/c", "property": "elastic stiffness", "method": {"name": "r²SCAN, from the stresses under strains of about 1% with the atoms relaxed, at 0 K", "program": "dft", "known_error": "In our tests of r²SCAN on semiconductors and insulators without moments, the bulk modulus was typically 6% from the measured one (167 crystals), and the shear modulus 4%, mostly too high (57)."}, "notes": ["The constants are the independent ones, in Voigt's notation, with x along a and y in the plane of a and b.", "The first three moduli are a polycrystal's, as Hill's means of Reuss's and Voigt's bounds, and they give the sound speeds and the Debye temperature. The hydrostatic bulk modulus is a single crystal's, in the limit of zero pressure. The minimum conductivity is Cahill's estimate of what vibrations alone would carry in the same solid fully disordered, at high temperature, and isn't the crystal's.", "An elastically stable crystal can still have unstable vibrations.", "The remaining notes are on the crystal's structure and ground state.", "In a wide-gap oxide of Ti, V, Nb, Ta, Mo or W, the gap in r²SCAN is typically 0 to 15% below the measured edge of absorption, by our tests."], "values": {"bulk_modulus_GPa": 59.4, "shear_modulus_GPa": 29.1, "young_modulus_GPa": 75.0, "poisson_ratio": 0.29, "elastically_stable": true, "elastic_constants_GPa": {"C11": 133, "C12": 38.9, "C13": 42.9, "C22": 72.5, "C23": 35.8, "C33": 114, "C44": 29.7, "C55": 24.9, "C66": 29.2, "C15": 7.2, "C25": 0.8, "C35": -10.8, "C46": 0.8}, "density_g_per_cm3": 4.87, "hydrostatic_bulk_modulus_GPa": 57.1, "bulk_modulus_bounds_GPa": [57.1, 61.7], "shear_modulus_bounds_GPa": [27.9, 30.3], "universal_anisotropy_index": 0.5, "bulk_over_shear_modulus": 2.04, "young_moduli_along_x_y_z_GPa": [103, 55.6, 85.1], "linear_compressibilities_along_x_y_z_per_TPa": [3.12, 9.86, 4.56], "longitudinal_sound_speed_km_per_s": 4.49, "transverse_sound_speed_km_per_s": 2.44, "mean_sound_speed_km_per_s": 2.73, "debye_temperature_K": 328, "minimum_lattice_thermal_conductivity_W_per_m_K": 0.85}, "measured": ["Measured: density 4.77 g/cm³ (given as specific gravity).", "Measured: density 4.77 g/cm³ (289 K)."], "structure": {"cell": {"a": 7.594, "b": 11.909, "c": 12.035, "beta": 108.26}, "sites": [["La", "8f", 0.1706, 0.1236, 0.0908], ["Mo", "4e", 0, 0.8751, 0.25], ["Mo", "8f", 0.1656, 0.3708, 0.5746], ["O", "8f", 0.0169, 0.447, 0.9007], ["O", "8f", 0.0621, 0.2748, 0.4616], ["O", "8f", 0.1203, 0.2036, 0.8797], ["O", "8f", 0.157, 0.0442, 0.4576], ["O", "8f", 0.1622, 0.0385, 0.7168], ["O", "8f", 0.232, 0.1978, 0.291]], "relaxed_in": "r²SCAN", "starting_structure": "a calculated one from the Materials Project"}, "ground_state": {"method": "r²SCAN", "program": "dft", "energy_above_hull_meV_per_atom": 0, "magnetic_order": "none"}, "run_times": {"this_property": ["r²SCAN relaxation in a fixed cell for the elastic constants, 5 runs (34 atoms, 45 k-points): from 44 s (2 steps) to 6.8 min (6 steps) on 4 vCPUs, summing to 11 min.", "r²SCAN relaxation in a fixed cell for the elastic constants, 3 runs (34 atoms, 45 k-points, 6 steps): 35 to 82 s each on 16 vCPUs, summing to 2.8 min.", "r²SCAN relaxation in a fixed cell for the elastic constants (34 atoms, 45 k-points, 7 steps): 5 s on one H100 GPU.", "Together these used 87 vCPU-minutes and 5 s of an H100."]}}